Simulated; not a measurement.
{"formula": "Pd3Pb2S2", "space_group": "R-3m", "property": "Seebeck coefficient against doping and temperature", "of": {"carriers": "holes"}, "method": {"name": "Boltzmann equation at a constant relaxation time, on HSE06's bands with spin–orbit coupling, as our own script fitted them to its levels and r²SCAN's", "program": "The DFT code and BoltzTraP2 26.3.1", "known_error": "In our tests on five undoped semimetals at 300 K, it had the wrong sign in two, and missed the measured coefficients by 8 to 79 μV/K, while it gave another, Fe₂VAl, a false gap of about 1 eV. In later tests with the DFT code on ScAs and WSi₂, whose bands overlap by over 1 eV, it had the right signs, and missed their small coefficients by up to 7 μV/K. Our only test on a doped crystal whose bands overlap by over 0.1 eV in r²SCAN was Cu₃SbSe₄, which is really a semiconductor, and there it missed measured coefficients by up to 370 μV/K."}, "notes": ["BoltzTraP2 interpolated the bands from 788 k-points that symmetry leaves distinct, and misses further points near the edges by about 7 meV.", "Each mass is that of one parabolic band with as many holes and the same conductivity or Seebeck coefficient. Those are of the holes alone, and count the undoped crystal's own among them.", "The values without an axis are for grains of all orientations side by side.", "While one sign of carrier conducts, the coefficient depends on how the relaxation time changes with energy, and not on its length. The second set of values has scattering in proportion to the density of states, which in doped crystals missed measurements by more, nearly always falling short, and sometimes had the wrong sign. Among undoped semimetals it had the measured sign in CoSi, NbP, NbAs, TaAs and ScAs, but on r²SCAN's bands not in Fe₂VAl.", "Doping only moves the Fermi level in the static crystal's bands, which is crude at 10²¹ per cm³. Phonon drag and polarons are left out, and whether the crystal can be so doped or so heated isn't calculated."], "caution": "Some of these results are doubtful; see the notes after them.", "values": {"seebeck_coefficient_microvolt_per_K": null}, "structure": {"cell": {"a": 6.034, "c": 13.865}, "sites": [["Pd", "9d", 0.5, 0, 0.5], ["Pb", "3a", 0, 0, 0], ["Pb", "3b", 0, 0, 0.5], ["S", "6c", 0, 0, 0.2802]], "relaxed_in": "r²SCAN", "starting_structure": "a calculated one from the Open Quantum Materials Database"}, "ground_state": {"method": "r²SCAN", "program": "dft", "energy_above_hull_meV_per_atom": 9, "magnetic_order": "none"}, "notes_on_the_results": {"notes": ["The fit to HSE06's levels misses by more than our check allows. So the figures are only a guide, and aren't counted as this crystal's values.", "The bands are r²SCAN's, corrected by a fit to HSE06's own levels at 83 k-points. Near the edges the fit misses a point that is left out of it by about 51 meV, on average.", "The bands have an overlap of 0.23 eV, against an overlap of 0.17 eV in r²SCAN with spin–orbit coupling. A narrow gap or an overlap can change much with the method, and these results with it. HSE06 was made self-consistent on a thin k-mesh, which can widen a narrow gap by about 0.05 eV.", "Within 0.3 eV of their top, the valence bands have maxima at a point near k = (0, 0.21, 0.54) (6 valleys). Here k is in the reciprocal axes of the conventional cell. Near the valence band's top the fit misses one of HSE06's own levels by 30 meV, so a valley there may be only the fit's, and the holes' masses and coefficients may be well off. Valleys with a barrier of under 15 meV between them count as one.", "If the real crystal has a gap, even HSE06 may leave it too narrow or closed, since the structure was relaxed without one, which can move the bonds that set it.", "The undoped crystal's own electrons and holes change the coefficient by 10 μV/K or more up to 10²¹ per cm³ at 300 K, up to 10²¹ at 600 K and up to 10²¹ at 900 K, and the second set's often at heavier doping and lower temperature too. Those values, of which some even have their sign reversed, hang on the overlap, and on giving electrons and holes the same relaxation time.", "The undoped values hang on the overlap, and the coefficient above all on the assumption that electrons and holes have the same relaxation time.", "The highest power factor is sought among the dopings of 10¹⁷ to 10²¹ per cm³ that give the coefficient the carriers' own sign, and leave the Fermi level within 0.5 eV of the overlap. At 300, 600 and 900 K it is still rising at one of those limits. At 300, 600 and 900 K its coefficient is under 100 μV/K in size, so the carriers' own conduction of heat would leave a poor thermoelectric.", "The remaining notes are on the crystal's structure and ground state.", "The crystal lies 9 meV per atom above another structure of this formula, one built by analogy with a form of Pd₃Pb₂Te₂, in space group Pmmn."]}, "run_times": {"this_property": ["r²SCAN+SOC single point with band energies, 11 runs (7 atoms, 7×7×7 k-mesh): from 9 s (bands at 17 k-points) to 25 s (bands at 134 k-points) on 16 vCPUs (AMD EPYC), summing to 3.3 min.", "Gaussian-process model of a hybrid's correction to the bands, 5 runs: 2 to 3 s each on 4 vCPUs (AMD EPYC), summing to 11 s.", "HSE06+SOC single point with band energies, 4 runs (7 atoms, 3×3×3 k-mesh, light settings): from 65 s (bands at 23 k-points) to 77 s (bands at 18 k-points) on 16 vCPUs (AMD EPYC), summing to 4.8 min.", "BoltzTraP2, band interpolation and Boltzmann transport (7 atoms, 6 bands, 788 irreducible k-points): 34 s on 4 vCPUs (AMD EPYC).", "BoltzTraP2, band interpolation and search for valleys (7 atoms, 6 bands, 788 irreducible k-points): 33 s on 4 vCPUs (AMD EPYC).", "Together these used 2.3 vCPU-hours."]}}